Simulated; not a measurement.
{"formula": "Zn3BeSe4", "space_group": "P-43m", "property": "point defect", "of": {"defect": "Nd on Zn's site"}, "method": {"name": "r²SCAN supercell at one k-point, searched from several starting structures in PBEsol, corrected for its size, and set against HSE06's band edges, with the 4f electrons of Nd held in the core, as many as Nd³⁺ has", "program": "VASP 6.6.1, with our DFT code for the band edges and the permittivity, and pydefect 0.10.1 for the correction", "known_error": "This sort of defect wasn't checked systematically, but donors' levels deeper than 0.1 eV were 0.4 eV from measured ones on average, and anion vacancies' 0.6 eV; any level at which the 4f shell of Nd gains or loses an electron is missing, and so is any charge that needs one; formation energies were 0.5 eV off for Schottky and Frenkel pairs, nearly all in halides, and a like calculation of neutral oxygen vacancies was 0.8 eV off."}, "notes": ["This Nd has its usual valence at a charge of +1, so at −1 the last electrons may be trapped on the host's atoms beside it. Only the nearest neighbours are listed, so longer bonds may be left out. HSE06 often makes so wide a gap too narrow, by a few tenths of an eV or, in the widest, by over 2 eV, so levels may lie further from one edge or both than is given, and one just inside the true gap may be missed. The edges' error also passes into the formation energies of charged states, and of those with a shallow or localised carrier.", "The remaining notes are on the crystal's structure and ground state.", "The gap in r²SCAN is typically 20 to 30% too narrow, by our tests."], "caution": "Some of these results are doubtful; see the notes after them.", "structure": {"cell": {"a": 5.54}, "sites": [["Zn", "3c", 0, 0.5, 0.5], ["Be", "1a", 0, 0, 0], ["Se", "4e", 0.2367, 0.2367, 0.2367]], "relaxed_in": "r²SCAN", "starting_structure": "a calculated one, made by putting other elements into a structure from the Materials Project or the Crystallography Open Database and relaxing it with the learned potential PET-OMat"}, "values": {"host_band_gap_eV": 2.99, "stable_charges": [1, -1], "further_charges_may_be_stable": true, "transition_levels": [{"charges": "+1/-1", "above_valence_band_eV": 2.73, "below_conduction_band_eV": 0.26}], "formation_energy_with_fermi_level_at_valence_band_top_eV": {"+1": 0.48, "-1": 5.95, "-2": 9.49, "-3": 12.45}, "formation_energy_with_fermi_level_in_mid_gap_eV": 1.98, "growth_for_these_energies": {"favours_the_defect": "most", "chemical_potentials_from_elements_at_0_K_eV": {"Nd": -3.0, "Zn": -0.01}, "in_equilibrium_with": ["the phases into which the crystal would decompose, in its place", "solid ZnSe from the Materials Project", "solid Nd₂Se₃ (structure by analogy)", "solid NdZn₁₃ (structure by analogy)"]}}, "ground_state": {"method": "r²SCAN", "program": "our DFT code", "energy_above_hull_meV_per_atom": 17, "magnetic_order": "none"}, "notes_on_the_results": {"notes": ["Charges from +1 to −3 were calculated, in a supercell of 48 atoms whose images lie 9.6 Å apart. There, at one mean-value k-point, away from Γ, VASP relaxed 18 defect structures with PBEsol, and then, with r²SCAN, the best at each charge that the defect held. A relaxation stops, often at its first step in the second functional, once it is predicted to gain under 4 meV more in the first or 8 meV in the second, and that gain is counted. One that runs out of steps may have up to 50 meV left. The size correction (after Kumagai and Oba) uses a static permittivity of 9.0.", "Aligned by the mean electrostatic potential, HSE06's valence-band top lies 0.33 eV below r²SCAN's, and its conduction-band bottom 0.18 eV above r²SCAN's, whose gap is 2.48 eV with the supercell's settings. Unless it is said below, a deep level stays put while those edges move, so its depth changes by that edge's shift.", "The level (+1/−1) takes more than one electron at once, but there the charge 0 lies 0.03 eV higher with its electron self-trapped (and its self-interaction taken out), so near that a negative U isn't shown.", "At a charge of +1, it has 4 Se at 2.76 Å, where Zn had 4 Se at 2.44 Å. At a charge of −1, it has 4 Se at 2.77 to 2.89 Å and 2 Zn at 3.06 Å, where Zn had 4 Se at 2.44 Å, and lies 0.3 Å off the site, and 2 Zn atoms have moved 0.8 to 0.9 Å towards the defect's site.", "At a charge of −3 it or the atoms near it can rearrange, but the best such structure that was found misses being stable by 0.53 eV where it comes nearest: it has 4 Se at 2.83 to 2.88 Å and 4 Zn at 2.99 to 3.21 Å, where Zn had 4 Se at 2.44 Å, and 4 Zn atoms have moved 0.8 to 1.0 Å towards the defect's site.", "These energies put the crystal 17 meV per atom above its competing phases of other formulas, which is within the functional's error, so it is taken as level with them, which narrows the chemical potentials' range or fixes them.", "The following capture's numbers are only for information, and aren't settled, since one of its two states is never stable. At a charge of 0 the defect can capture a hole from the valence-band top, which frees 2.76 eV. The atoms then move, by 3.4 amu^½ Å in mass-weighted distance, and give 0.24 eV to phonons, so the emission peaks at 2.51 eV. Of that relaxation, 0.10 eV is the correction for the cell's size, mostly for the ions' polarisation beyond it. The motion and its forces are only those within the cell. By the forces that set off that motion, the phonons' mean energy is 28 meV, and so the Huang–Rhys factor is 8.6. That makes the band 0.20 eV wide at half its height in the cold, and 0.28 eV at 300 K. The two states' parabolas cross 6.5 eV up, which is the classical barrier to capture without light. Any error in HSE06's gap passes into these energies. This capture is at the level (+1/0), 2.76 eV above the valence-band top and 0.23 eV below the conduction-band bottom. That isn't among the levels above, since the state at a charge of 0 misses being stable by 0.03 eV where it comes nearest. In that state the electron traps itself. 71% of its orbital is on one Nd. The Nd's 4 bonds to Se, of 2.76 Å, lengthen by between 0.02 and 0.06 Å.", "At a charge of −3 at least one starting structure didn't settle, or rearranged the whole cell, and is left out. The 4f electrons of Nd are held in the core, so any band edge, level or trapping that they would bring is left out.", "With the Fermi level at the valence-band top, the formation energy is 3.24 eV at a charge of 0. By these runs that charge is never stable.", "The supercell's shape and volume were held, and the strain around this Nd reaches its images, so the formation energies may be too high or too low."]}, "run_times": {"this_property": ["Our DFT code, r²SCAN single point (8 atoms, 54 k-points): 6 s on 4 vCPUs (AMD EPYC).", "Our DFT code, HSE06 single point (8 atoms, 54 k-points): 13 s on 16 vCPUs (AMD EPYC).", "Our DFT code, r²SCAN single point with band energies (8 atoms, 108 k-points, bands at 4 k-points): 8 s on 4 vCPUs (AMD EPYC).", "Our DFT code, r²SCAN DFPT Γ-point phonons, permittivity and Born charges with their ground state (8 atoms, 5×5×5 k-mesh, further k-points of its own for the field's response): 22 s on 16 vCPUs (AMD EPYC).", "pydefect, finite-size charge corrections, 26 runs: 2 to 5 s each on 4 vCPUs (AMD EPYC), summing to 78 s.", "Its runs, timed or not, include those on the perfect crystal, and any on an element, but not those behind its hull of competing phases."]}}